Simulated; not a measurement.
{"formula": "SrIrP", "space_group": "P2_13", "property": "Bader charges", "method": {"name": "r²SCAN, with Bader's analysis of the density", "program": "our DFT code", "known_error": "In our tests on over 100 crystals, our DFT code's and VASP's mean charges of an element differed by 0.01 e in the median, and by about 0.3 e at most, in perchlorates, where our DFT code's match a calculation with all the electrons."}, "notes": ["A Bader charge is not an oxidation state: in a salt it's usually smaller, and in an alloy it also counts how the atoms share the space.", "Our own script averages the atoms' charges, and gives any maximum of the density on a bond between two like atoms of a non-metal or metalloid to those atoms.", "Electrons between the atoms, as in an electride, count as an atom's unless the density has a maximum there.", "The values leave out spin–orbit coupling."], "values": {"mean_charges_e": {"Sr": 1.4, "Ir": -0.94, "P": -0.46}, "mean_basin_volumes_Å3": {"Sr": 18.4, "Ir": 25.8, "P": 19.5}}, "structure": {"cell": {"a": 6.342}, "sites": [["Sr", "4a", 0.1214, 0.1214, 0.1214], ["Ir", "4a", 0.4082, 0.4082, 0.4082], ["P", "4a", 0.8401, 0.8401, 0.8401]], "relaxed_in": "r²SCAN", "starting_structure": "a calculated one from the Materials Project"}, "ground_state": {"method": "r²SCAN", "program": "our DFT code", "energy_above_hull_meV_per_atom": 0, "magnetic_order": "none"}, "run_times": {"this_property": ["Our DFT code, r²SCAN single point with Bader charges (12 atoms, 432 k-points): 18 s on 4 vCPUs (AMD EPYC)."]}}